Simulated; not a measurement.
{"formula": "NiSn(SO4)2", "space_group": "C2/m", "property": "band gap and magnetic moments under pressure", "method": {"name": "r²SCAN+U (U = 2.4 eV on Ni), from cells of slightly less and more volume with the shape and atoms relaxed, at 0 K", "program": "dft", "known_error": "In our tests of r²SCAN on nine mostly stiff crystals without moments, the gap's dE/d ln V was on average 1.0 eV from the measured one and its dE/dP 7 meV per GPa, though a soft crystal's error per GPa can be many times that, and those tests say nothing of a magnet's slopes."}, "notes": ["The slopes leave out spin–orbit coupling, which can change them.", "The remaining notes are on the crystal's structure and ground state.", "In our tests on oxides of divalent Mn or Ni, the gap in r²SCAN with a U was mostly too narrow, by up to 1.8 eV.", "r²SCAN+U can choose the wrong magnetic order, or give one to a crystal that really has none."], "caution": "Some of these results are doubtful; see the notes after them.", "values": {"gap_slope_with_pressure_meV_per_GPa": -0.3, "gap_slope_with_log_volume_eV": 0.02, "least_direct_gap_slope_with_log_volume_eV": 0.05, "log_moment_slope_with_log_volume": 0.0, "hydrostatic_bulk_modulus_GPa": 56.3}, "structure": {"cell": {"a": 8.059, "b": 5.218, "c": 7.318, "beta": 93.63}, "sites": [["Ni", "2a", 0, 0, 0], ["Sn", "2c", 0, 0, 0.5], ["S", "4i", 0.3684, 0, 0.2169], ["O", "4i", 0.246, 0, 0.0626], ["O", "4i", 0.2982, 0, 0.3986], ["O", "8j", 0.0235, 0.2671, 0.7923]], "relaxed_in": "r²SCAN+U (U = 2.4 eV on Ni)", "starting_structure": "a calculated one from the Alexandria database"}, "ground_state": {"method": "r²SCAN+U", "program": "dft", "energy_above_hull_meV_per_atom": 47, "band_gap_eV": 3.93, "band_gap_with_spin_orbit_eV": 3.92, "magnetic_order": "antiferromagnetic"}, "notes_on_the_results": {"notes": ["With 2% less and more volume (steps of 0.02 in ln V), and the shape and atoms relaxed, in the same magnetic order, the pressure changes by +1.15 and −1.11 GPa, which is a bulk modulus of 56.3 GPa. Each 1% of volume changes a by 0.58%, b by 0.07% and c by 0.32%, and the angles too.", "The r²SCAN+U gap changes by −1 meV when squeezed and by 0 meV when stretched, so dE/d ln V is 0.02 eV and dE/dP is −0.3 meV per GPa.", "The least direct gap changes by −1 meV when squeezed and by +1 meV when stretched, so its dE/d ln V is 0.05 eV and its dE/dP is −0.9 meV per GPa.", "The integral of the spin density's size, which is 0.17 μB per atom, changes by 0.00% when squeezed and by 0.00% when stretched, so d ln m/d ln V is 0.00.", "A slope of under 1 eV in the volume is within the method's error, so even its sign is unsure."]}, "run_times": {"this_property": ["r²SCAN+U relaxation in a fixed cell, 11 runs (24 atoms, 140 k-points, spin-polarised): from 39 s (2 steps) to 90 s (6 steps) on 16 vCPUs (AMD EPYC), summing to 12 min.", "r²SCAN+U single point with band energies, 3 runs (24 atoms, 140 k-points, spin-polarised): from 32 s (bands at 41 k-points) to 42 s (bands at 87 k-points) on 16 vCPUs (AMD EPYC), summing to 1.9 min.", "Together these used 3.7 vCPU-hours."]}}